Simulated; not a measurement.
{"material": "amorphous SiO₂/largely crystalline HfO₂ with an oxide layer of 75% Ti and 25% C", "family": "dipole layers between amorphous silica and largely crystalline hafnia", "design": {"dopant": "Ti", "codopant": "C", "share": 25}, "added_cations_1e14_per_cm2": {"C": 1.81, "Ti": 5.44}, "method": "Learned potentials made this structure. NEP89 quenched the two films, and PET-MAD relaxed them, and then, with every mass set to 25 u, melted the middle of the stack at 5000 K, held it at 3200 K for 4.5 ps, cooled it to 1400 K in 9 ps and then to 100 K, and relaxed it. r²SCAN at 500 eV (PAW, Γ point, dipole correction) then relaxed it for up to 12 steps, towards 0.12 eV/Å. Atoms tagged 0 stayed where the potentials put them, and those tagged 2 moved as one body. The undoped stacks' and crystalline oxides' values were calculated beforehand in the DFT code, with the same PAW files. A threshold shift is the vacuum step of a blank, which is the same stack with a layer of HfO₂, less this stack's. In trials with C alone, no chain of bonds joined the silica to the hafnia in 12 of 16 cells. The shift of such a cell is that of two separate faces with the oxide between them, and not of a bonded gate stack. About half of the carbon was free CO₂.", "check_against_measurements": "This method missed its check: for six elements, differences between mean shifts were 0.32 V off, where 0.25 was allowed and predicting no change gives 0.44. That supports a large change's direction, and not its size. The other quantities are unchecked. No measured shift was compared for C. Measured with Ti alone, in other stacks: about +0.25 V for 1 nm of its oxide (Maeng et al., Applied Physics Letters 96, 082905, 2010).", "limits": "There is no silicon channel, gate metal or fixed charge, and the layer was put at the interface by hand. The potentials have no explicit long-range electrostatics. PET-MAD's energies favour large dipoles more than r²SCAN's do, so it probably exaggerates differences between layers. The slab's free faces can set its gap. The melt's height is fixed by an assumed volume for each oxide, which the added thickness mostly repeats.", "note": "This is one small glass. Its step scatters from glass to glass by 0.6 to 1.2 V, depending on the layer, so only the mean of many is a prediction. A state's shares are as the DFT code divides it among the atoms, and another division would give other shares.", "zero_of_the_shifts": "The blank only adds HfO₂ to HfO₂, which should shift nothing, yet its vacuum step lies 0.26 ± 0.05 V from that of the stack with no layer, for an unknown cause. So the zero of these shifts is unsure by about that much, and those from the blank were mostly more negative than the measured ones. This layer's mean shift is negative from the blank and positive from the stack with no layer, so the calculation doesn't show which way it moves a threshold.", "threshold_shift_of_all_cells_V": {"mean": -0.143, "standard_error": 0.059, "cells": 124, "mean_from_the_stack_with_no_layer": 0.131}, "r2SCAN": {"vacuum_step_hafnia_less_silica_eV": -1.354, "slab_gap_eV": 3.173, "highest_filled_state_shares": {"O": 0.95, "Si": 0.0, "Hf": 0.05, "Ti": 0.0, "C": 0.0}, "lowest_empty_state_shares": {"O": 0.19, "Si": 0.0, "Hf": 0.02, "Ti": 0.78, "C": 0.01}, "threshold_shift_V": 0.347, "largest_force_left_eV_per_angstrom": 0.09, "dopants": {"C": {"effective_coordination_number": 2.96, "oxygen_bond_angstrom": 1.275, "share_of_its_oxygens_on_Si": 0.17, "share_of_its_oxygens_on_Hf": 0.67}, "Ti": {"effective_coordination_number": 4.6, "oxygen_bond_angstrom": 1.894, "share_of_its_oxygens_on_Si": 0.29, "share_of_its_oxygens_on_Hf": 0.58}}, "Si_O_Si_bridges": 44, "oxygens_on_one_Si": 8, "O_O_bonds": 0}, "structure_from_the_learned_potentials": {"cell_angstrom": [10.5, 10.5, 29.0], "elements": "O Si O Si O O O O O O Si O Si O O O O Si O Si O O O Si O O Si O O O O Si Si Si O O Si O Si O O O O O O O Si Si Si O Si O Si Si O Si O O O O Si O Si Si O O O O O O Si O O Hf O O Hf Hf Hf Hf O Hf O O Hf O Hf Hf Hf Hf O Hf O O O Hf O O Hf Hf O O O O O O O O O O O Hf Hf O O O O O Hf O Hf Hf O Hf Hf O O O Hf O O O O O O O Hf O O O O O O O Ti O O O Ti O O O O C O O Ti O O C Ti Ti O Ti O O O O", "tags": "011100111010010010100100011001100000111000110001110100000111101111111011211212222112122221111221122112222122121211212221211211122221121111121211111111111111111111111111", "positions_angstrom": [[3.092, 1.121, 7.508], [10.36, 7.649, 11.816], [5.225, 6.092, 9.838], [7.419, 8.509, 11.115], [2.183, 6.984, 5.717], [3.866, 6.94, 7.757], [1.816, 2.256, 9.429], [0.427, 6.964, 10.487], [2.049, 0.846, 11.694], [9.058, 6.115, 8.426], [1.009, 10.333, 10.962], [5.565, 9.463, 7.349], [1.804, 0.98, 8.473], [0.39, 4.684, 9.599], [3.583, 2.873, 5.694], [0.832, 9.074, 6.355], [9.112, 3.241, 10.51], [8.568, 6.41, 6.915], [1.674, 10.16, 9.467], [7.041, 9.083, 7.911], [3.903, 4.361, 7.991], [8.807, 7.75, 11.379], [1.005, 6.893, 8.028], [4.42, 4.039, 6.476], [9.868, 6.897, 6.026], [7.621, 9.936, 11.82], [5.407, 3.061, 11.328], [9.535, 0.22, 5.347], [8.294, 2.97, 7.976], [8.576, 1.625, 12.666], [3.937, 2.494, 10.912], [8.001, 0.454, 5.88], [0.483, 0.132, 6.082], [3.167, 1.306, 5.903], [6.786, 10.088, 5.142], [8.024, 4.979, 6.293], [4.284, 5.728, 11.152], [8.304, 5.835, 14.457], [5.499, 4.878, 15.194], [7.524, 7.674, 7.157], [7.779, 2.079, 5.701], [0.487, 0.898, 7.528], [7.077, 8.746, 9.524], [0.061, 7.254, 13.388], [7.997, 10.326, 7.409], [5.934, 3.531, 6.683], [3.774, 6.914, 6.113], [7.893, 2.748, 9.566], [2.344, 2.272, 10.963], [0.774, 9.026, 11.888], [7.532, 3.424, 6.625], [3.942, 6.859, 12.235], [3.947, 5.738, 8.864], [5.308, 9.598, 5.752], [4.627, 8.132, 5.401], [0.841, 7.464, 6.504], [4.285, 0.281, 5.335], [6.428, 3.337, 10.059], [6.055, 2.144, 12.468], [10.014, 0.415, 10.815], [8.508, 0.707, 11.349], [4.343, 5.45, 5.649], [0.056, 6.178, 9.125], [5.204, 7.355, 13.113], [5.5, 6.269, 14.272], [1.287, 3.3, 11.641], [4.984, 4.521, 11.948], [2.977, 5.488, 10.175], [7.755, 1.195, 9.986], [1.712, 0.873, 5.27], [10.45, 4.013, 11.012], [3.959, 4.374, 15.529], [3.766, 3.207, 21.851], [0.525, 8.929, 14.543], [2.576, 8.474, 20.218], [8.967, 8.453, 23.806], [7.954, 6.926, 16.084], [10.264, 3.202, 23.434], [2.352, 8.454, 22.333], [5.016, 3.202, 23.436], [6.487, 10.202, 22.044], [6.634, 1.631, 18.678], [6.589, 8.41, 16.46], [9.016, 6.701, 21.848], [9.087, 9.973, 19.697], [8.966, 1.455, 23.806], [10.263, 6.702, 23.434], [10.265, 10.201, 23.435], [7.601, 1.452, 22.33], [1.421, 8.586, 18.319], [2.819, 3.036, 17.928], [3.843, 3.214, 19.672], [5.494, 3.408, 18.499], [9.016, 10.201, 21.849], [3.718, 8.455, 23.809], [3.856, 6.856, 19.695], [1.547, 5.191, 16.997], [3.717, 4.959, 23.81], [2.351, 4.955, 22.334], [4.871, 8.887, 17.332], [5.292, 0.259, 17.932], [0.908, 4.952, 23.856], [3.717, 1.456, 23.809], [8.967, 4.954, 23.807], [1.238, 6.704, 22.045], [8.183, 6.324, 17.988], [9.017, 3.203, 21.848], [6.16, 8.452, 23.854], [5.227, 1.518, 20.148], [6.489, 3.202, 22.045], [2.636, 1.491, 20.098], [5.015, 10.202, 23.435], [1.552, 1.341, 18.206], [7.921, 8.433, 20.197], [6.159, 1.452, 23.857], [6.348, 5.449, 16.498], [1.238, 3.203, 22.047], [1.238, 10.204, 22.046], [7.602, 4.952, 22.331], [7.923, 10.484, 18.015], [2.35, 1.454, 22.334], [9.24, 6.657, 19.728], [10.395, 8.313, 19.774], [7.601, 8.453, 22.331], [4.093, 10.348, 19.812], [2.987, 4.995, 20.126], [9.005, 8.725, 15.459], [3.766, 10.204, 21.85], [5.014, 6.702, 23.434], [6.487, 6.702, 22.044], [3.767, 6.705, 21.85], [7.717, 4.978, 20.175], [0.14, 2.258, 19.138], [0.909, 8.453, 23.858], [8.009, 1.387, 20.196], [0.239, 10.279, 18.44], [9.234, 3.384, 19.785], [5.497, 5.922, 19.138], [10.301, 5.011, 19.903], [0.909, 1.452, 23.858], [2.832, 10.154, 18.206], [6.159, 4.951, 23.856], [3.834, 9.538, 15.657], [4.814, 8.773, 13.845], [0.048, 1.875, 14.97], [10.153, 5.937, 16.046], [0.355, 6.725, 17.985], [7.932, 3.239, 18.218], [6.751, 4.914, 18.427], [9.477, 0.989, 16.136], [1.517, 1.885, 16.207], [3.314, 7.502, 17.836], [5.066, 8.622, 19.399], [0.517, 5.935, 16.988], [1.138, 8.66, 16.324], [9.064, 3.173, 14.514], [2.333, 3.713, 16.11], [9.945, 4.863, 12.309], [0.414, 0.381, 14.066], [3.688, 9.04, 14.508], [9.776, 4.851, 14.14], [8.136, 10.273, 16.154], [6.351, 7.688, 12.036], [7.272, 2.213, 13.884], [1.004, 3.815, 14.788], [6.328, 3.644, 14.6], [7.077, 0.798, 15.071], [2.59, 8.815, 13.963]]}, "structure_after_r2SCAN": {"cell_angstrom": [10.5, 10.5, 29.0], "elements": "O Si O Si O O O O O O Si O Si O O O O Si O Si O O O Si O O Si O O O O Si Si Si O O Si O Si O O O O O O O Si Si Si O Si O Si Si O Si O O O O Si O Si Si O O O O O O Si O O Hf O O Hf Hf Hf Hf O Hf O O Hf O Hf Hf Hf Hf O Hf O O O Hf O O Hf Hf O O O O O O O O O O O Hf Hf O O O O O Hf O Hf Hf O Hf Hf O O O Hf O O O O O O O Hf O O O O O O O Ti O O O Ti O O O O C O O Ti O O C Ti Ti O Ti O O O O", "tags": "011100111010010010100100011001100000111000110001110100000111101111111011211212222112122221111221122112222122121211212221211211122221121111121211111111111111111111111111", "positions_angstrom": [[3.092, 1.121, 7.508], [10.368, 7.712, 11.792], [5.228, 6.166, 9.804], [7.524, 8.656, 11.087], [2.183, 6.984, 5.717], [3.866, 6.94, 7.757], [1.848, 2.281, 9.41], [0.449, 7.133, 10.418], [2.14, 0.908, 11.644], [9.058, 6.115, 8.426], [1.018, 10.466, 10.943], [5.565, 9.463, 7.349], [1.804, 0.98, 8.473], [0.448, 4.759, 9.587], [3.583, 2.873, 5.694], [0.832, 9.074, 6.355], [9.039, 3.461, 10.521], [8.568, 6.41, 6.915], [1.668, 10.174, 9.468], [7.041, 9.083, 7.911], [3.903, 4.361, 7.991], [8.799, 7.736, 11.403], [1.005, 6.893, 8.028], [4.42, 4.039, 6.476], [9.868, 6.897, 6.026], [7.877, 10.036, 11.83], [5.401, 3.28, 11.324], [9.535, 0.22, 5.347], [8.294, 2.97, 7.976], [8.662, 1.817, 12.707], [3.925, 2.684, 10.967], [8.001, 0.454, 5.88], [0.483, 0.132, 6.082], [3.167, 1.306, 5.903], [6.786, 10.088, 5.142], [8.024, 4.979, 6.293], [4.282, 5.908, 11.135], [8.337, 6.315, 14.277], [5.588, 5.361, 15.068], [7.524, 7.674, 7.157], [7.779, 2.079, 5.701], [0.487, 0.898, 7.528], [7.167, 8.862, 9.513], [0.172, 7.394, 13.368], [7.997, 10.326, 7.409], [5.934, 3.531, 6.683], [3.774, 6.914, 6.113], [7.857, 2.885, 9.574], [2.347, 2.367, 10.95], [0.632, 9.201, 11.883], [7.532, 3.424, 6.625], [3.918, 7.12, 12.124], [3.947, 5.738, 8.864], [5.308, 9.598, 5.752], [4.627, 8.132, 5.401], [0.841, 7.464, 6.504], [4.285, 0.281, 5.335], [6.382, 3.492, 10.008], [6.141, 2.433, 12.459], [10.102, 0.714, 10.773], [8.603, 0.908, 11.38], [4.343, 5.45, 5.649], [0.05, 6.238, 9.126], [5.167, 7.723, 12.95], [5.54, 6.724, 14.142], [1.21, 3.322, 11.632], [4.989, 4.733, 11.969], [2.982, 5.551, 10.185], [7.745, 1.354, 10.072], [1.712, 0.873, 5.27], [10.44, 4.138, 10.99], [4.039, 4.888, 15.353], [3.956, 3.933, 21.601], [0.572, 9.347, 14.34], [2.737, 9.191, 19.969], [9.156, 9.179, 23.556], [8.012, 7.483, 15.85], [10.453, 3.928, 23.184], [2.542, 9.181, 22.083], [5.205, 3.929, 23.186], [6.677, 10.929, 21.794], [6.776, 2.316, 18.419], [6.688, 9.052, 16.232], [9.205, 7.428, 21.598], [9.273, 10.691, 19.462], [9.156, 2.181, 23.556], [10.453, 7.428, 23.184], [10.454, 10.928, 23.185], [7.79, 2.179, 22.08], [1.567, 9.245, 18.08], [2.9, 3.713, 17.711], [3.981, 3.932, 19.417], [5.625, 4.073, 18.239], [9.205, 10.927, 21.599], [3.907, 9.182, 23.559], [4.011, 7.552, 19.452], [1.646, 5.863, 16.756], [3.907, 5.685, 23.56], [2.541, 5.682, 22.084], [4.954, 9.605, 17.051], [5.427, 0.951, 17.667], [1.097, 5.679, 23.606], [3.907, 2.182, 23.558], [9.157, 5.68, 23.557], [1.428, 7.431, 21.795], [8.252, 7.018, 17.778], [9.207, 3.929, 21.598], [6.35, 9.178, 23.604], [5.392, 2.207, 19.892], [6.678, 3.928, 21.795], [2.81, 2.184, 19.856], [5.204, 10.928, 23.185], [1.69, 1.996, 18.004], [8.102, 9.161, 19.954], [6.349, 2.178, 23.607], [6.425, 6.021, 16.336], [1.428, 3.929, 21.797], [1.428, 10.931, 21.796], [7.791, 5.679, 22.08], [8.064, 11.114, 17.812], [2.54, 2.18, 22.084], [9.389, 7.36, 19.476], [10.561, 9.005, 19.539], [7.79, 9.179, 22.081], [4.258, 11.042, 19.556], [3.112, 5.7, 19.891], [9.087, 9.222, 15.227], [3.956, 10.93, 21.6], [5.204, 7.428, 23.184], [6.677, 7.428, 21.794], [3.956, 7.432, 21.6], [7.888, 5.673, 19.947], [0.265, 2.831, 19.016], [1.099, 9.179, 23.608], [8.15, 2.099, 19.944], [0.388, 10.93, 18.144], [9.398, 4.072, 19.538], [5.617, 6.539, 18.998], [10.453, 5.704, 19.612], [1.099, 2.178, 23.608], [2.988, 10.83, 17.938], [6.349, 5.678, 23.606], [3.886, 10.153, 15.329], [4.836, 9.188, 13.601], [0.127, 2.348, 14.724], [10.146, 6.442, 15.922], [0.451, 7.406, 17.736], [8.082, 3.937, 17.979], [6.892, 5.575, 18.236], [9.538, 1.484, 15.854], [1.559, 2.514, 16.013], [3.458, 8.177, 17.589], [5.208, 9.308, 19.115], [0.58, 6.556, 16.786], [1.254, 9.24, 16.086], [9.146, 3.655, 14.328], [2.375, 4.321, 15.894], [10.029, 5.189, 12.155], [0.572, 0.812, 13.914], [3.722, 9.529, 14.246], [9.858, 5.374, 13.996], [8.183, 10.766, 15.984], [6.313, 7.963, 11.88], [7.376, 2.664, 13.831], [1.066, 4.423, 14.579], [6.428, 4.115, 14.522], [7.045, 1.325, 15.051], [2.63, 9.222, 13.731]]}, "run_times": ["melt and quench of 2 cells with the learned potential PET-MAD, 64 runs (168 atoms): 2,254 to 6,858 s each on 4 vCPUs (AMD EPYC, Intel Xeon).", "r²SCAN relaxation, 124 runs (168 atoms): 97 to 1,110 s each on 16 vCPUs (AMD EPYC, Intel Xeon).", "HSE06 single point, 4 runs (168 atoms): 434 to 783 s each on 16 vCPUs (AMD EPYC, Intel Xeon)."]}